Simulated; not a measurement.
{"formula": "Cs2AgAlSb2", "space_group": "Ibam", "property": "spin–orbit splittings at the band edges", "method": {"name": "r²SCAN with spin–orbit coupling", "program": "dft", "known_error": "In our tests on 11 semiconductors with no atom heavier than tellurium, r²SCAN's split-off energies were typically 5% under the measured ones (in Carrier and Wei, arXiv:cond-mat/0403409), while its gaps are usually too narrow, and its spin splittings have had only one test against measurement (Sakano et al., arXiv:1205.3005)."}, "notes": ["The bands, and so the gap, were made self-consistent with spin–orbit coupling, with no atom moved.", "The crystal has an inversion, which with time reversal keeps every level twofold, so no band's spins are split.", "Coordinates of k are in the reciprocal axes of the conventional cell.", "The remaining notes are on the crystal's structure and ground state.", "With spin–orbit coupling a gap in r²SCAN+rVV10 is usually too narrow, so it needn't be nearer the real one than the gap without."], "caution": "The crystal's structure or ground state is in some doubt; see the notes after the results.", "structure": {"cell": {"a": 6.83, "b": 17.5, "c": 6.738}, "sites": [["Cs", "8j", 0.2234, 0.1747, 0], ["Ag", "4a", 0, 0, 0.25], ["Al", "4b", 0.5, 0, 0.25], ["Sb", "8j", 0.2227, 0.4124, 0]], "relaxed_in": "r²SCAN+rVV10", "starting_structure": "a calculated one from the Alexandria database"}, "values": {"r²SCAN_gap_without_the_coupling_eV": 0.38, "r²SCAN_gap_with_the_coupling_eV": 0.26, "valence_top_at": "zone-boundary point k = (0, 1, 0)", "conduction_bottom_at": "Γ", "valence_spin_splitting_meV": 0, "valence_spin_splitting_coefficient_α_eV_Å": 0, "conduction_spin_splitting_meV": 0, "conduction_spin_splitting_coefficient_α_eV_Å": 0}, "ground_state": {"method": "r²SCAN+rVV10", "program": "dft", "energy_above_hull_meV_per_atom": 22, "magnetic_order": "none"}, "notes_on_the_results": {"notes": ["Without the coupling, neither edge is a threefold level that lies clear of the other bands, so no split-off energy is given.", "The remaining notes are on the crystal's structure and ground state.", "In r²SCAN+rVV10, a gap as narrow as this crystal's is often half the real one, or less."]}, "run_times": {"this_property": ["r²SCAN single point, 2 runs (12 atoms): 5 s (24 k-points) and 9 s (120 k-points) on 4 vCPUs (AMD EPYC).", "r²SCAN single point with band energies (12 atoms, 64 k-points, bands at 59 k-points): 9 s on 16 vCPUs (AMD EPYC).", "r²SCAN single point with band energies (12 atoms, 64 k-points, bands at 8 k-points): 7 s on 4 vCPUs (AMD EPYC).", "r²SCAN+SOC single point with band energies (12 atoms, 36 k-points, with a search for the band edges over many further k-points): 9 s on 16 vCPUs (AMD EPYC).", "Together these used 6.2 vCPU-minutes."]}}